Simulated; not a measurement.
{"formula": "Ba8SrGa2", "space_group": "C2/m", "property": "Bader charges", "method": {"name": "r²SCAN, with Bader's analysis of the density", "program": "our DFT code", "known_error": "In our tests on over 100 crystals, our DFT code's and VASP's mean charges of an element differed by 0.01 e in the median, and by about 0.3 e at most, in perchlorates, where our DFT code's match a calculation with all the electrons."}, "notes": ["Sites are numbered by element in the order of the structure's list, and are given only where an element's atoms differ by 0.05 e or more.", "A Bader charge is not an oxidation state: in a salt it's usually smaller, and in an alloy it also counts how the atoms share the space.", "Our own script averages the atoms' charges, and gives any maximum of the density on a bond between two like atoms of a non-metal or metalloid to those atoms.", "Electrons between the atoms, as in an electride, count as an atom's unless the density has a maximum there."], "caution": "The crystal's structure or ground state is in some doubt; see the notes after the results.", "structure": {"cell": {"a": 22.386, "b": 5.549, "c": 9.892, "beta": 113.28}, "sites": [["Ba", "4i", 0.1117, 0, 0.4934], ["Ba", "4i", 0.187, 0, 0.9724], ["Ba", "4i", 0.3069, 0, 0.6972], ["Ba", "4i", 0.4442, 0, 0.2634], ["Sr", "2a", 0, 0, 0], ["Ga", "4i", 0.3031, 0, 0.3134]], "relaxed_in": "r²SCAN", "starting_structure": "a calculated one from the Alexandria database"}, "values": {"mean_charges_e": {"Ba": 0.6, "Sr": -0.52, "Ga": -2.15}, "charges_of_unlike_sites_e": {"Ba1": 0.59, "Ba2": 0.61, "Ba3": 0.9, "Ba4": 0.31}, "mean_basin_volumes_Å3": {"Ba": 46.6, "Sr": 77.5, "Ga": 56.9}}, "ground_state": {"method": "r²SCAN", "program": "our DFT code", "energy_above_hull_meV_per_atom": 41, "magnetic_order": "ferromagnetic", "kind_of_order_is_decided_in_this_method": false}, "notes_on_the_results": {"notes": ["The remaining notes are on the crystal's structure and ground state.", "The magnetic order is undecided, since a rougher run with opposed spins, which are slight within the atomic spheres, ended near or below parallel spins and wasn't followed up. DFT often gives a metal weak moments that the real one lacks, so this one's may not be real."]}, "run_times": {"this_property": ["Our DFT code, r²SCAN single point with Bader charges (11 atoms, 160 k-points, spin-polarised): 10 min on 16 vCPUs (AMD EPYC)."]}}